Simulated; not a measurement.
{"formula": "KNaLaTaO5", "space_group": "P4/nmm", "property": "lattice thermal conductivity", "of": {"temperature_K": 300}, "method": {"name": "the phonons' Boltzmann equation with three-phonon, four-phonon and isotope scattering, and wave-like tunnelling between branches, on forces from r²SCAN", "program": "The DFT code, phono3py 4.13 and FourPhonon 1.3, with our own scripts for the force constants", "known_error": "In our test of r²SCAN near 300 K on 44 crystals that are bonded in three dimensions, it lay typically 13% above single crystals' measured values and 50% above polycrystals', and one in ten was off by a factor of 2."}, "notes": ["The crystal is taken as perfectly ordered, and any mixing of its elements on one kind of site, as in a solid solution, would usually lower the conductivity, and greatly if their masses differ widely.", "The conductivity is a mean over directions, for the perfect lattice as it is at 0 K, whether or not that survives to this temperature.", "The force constants were fitted to the forces in 66 randomly displaced supercells, with Born charges found by perturbation theory with r²SCAN.", "The strongest bonds set the cubic forces' share, which says little of a loosely held atom.", "The carriers' medians are weighted by the heat that each mode carries, and that of the free path needn't be the product of the other two. These medians follow whichever modes still carry the heat, so more scattering can raise them.", "Branches are counted from the lowest at each wavevector.", "The phonons' mesh has 405 wavevectors, and a listed mode's share of the heat is that of all its equivalent wavevectors together. The modes nearest Γ also stand for the longer waves that the mesh misses, so their shares, and those of the lowest frequencies, depend on the mesh.", "Tunnelling between branches is in the conductivity, and is left out of the shares of the heat and of the medians.", "An element's sites are numbered in the order in which the structure lists them.", "Wavevectors q are in the reciprocal axes of the conventional cell.", "The values leave out spin–orbit coupling.", "The remaining notes are on the crystal's structure and ground state.", "In a wide-gap oxide of Ti, V, Nb, Ta, Mo or W, the gap in r²SCAN is typically 0 to 15% below the measured edge of absorption, by our tests."], "structure": {"origin_choice": 2, "cell": {"a": 5.801, "c": 8.272}, "sites": [["K", "2a", 0.75, 0.25, 0], ["Na", "2c", 0.25, 0.25, 0.2408], ["La", "2b", 0.75, 0.25, 0.5], ["Ta", "2c", 0.25, 0.25, 0.7463], ["O", "2c", 0.25, 0.25, 0.9684], ["O", "8j", 0.0218, 0.0218, 0.6763]], "relaxed_in": "r²SCAN", "starting_structure": "a calculated one from the Materials Project"}, "values": {"conductivity_W_per_m_K": 2.6, "conductivity_by_axis_W_per_m_K": {"a": 3.0, "b": 3.0, "c": 1.9}, "isotopically_pure_conductivity_W_per_m_K": 2.6, "conductivity_in_100_nm_grains_W_per_m_K": 2.0, "conductivity_by_axis_within_one_100_nm_grain_W_per_m_K": {"a": 2.3, "b": 2.3, "c": 1.4}, "frequency_below_which_heat_is_carried_in_100_nm_grains_cm-1": {"50%": 62, "90%": 364}, "percent_of_heat_by_the_lowest_three_branches_in_100_nm_grains": 52, "lattice_thermal_diffusivity_mm2_per_s": 1.2, "isochoric_heat_capacity_MJ_per_m3_K": 2.19, "heat_carriers": {"median_free_path_nm": 25, "median_speed_km_per_s": 2.3, "median_lifetime_ps": 9.3, "percent_of_heat_capacity_that_carries_half_the_heat": 0.7}, "frequency_below_which_heat_is_carried_cm-1": {"50%": 46, "90%": 309}, "percent_of_heat_by_frequency_cm-1": {"0 to 50": 56, "50 to 100": 19, "100 to 150": 6, "150 to 200": 4, "200 to 250": 3, "250 to 300": 1, "300 to 350": 2, "350 to 400": 2, "400 to 450": 1, "over 450": 5}, "percent_of_heat_by_branch": {"1": 21, "2": 22, "3": 20, "4": 1, "5": 6, "6": 3, "7 to 54": 26}, "modes_that_carry_the_most_heat": [{"branch": 3, "at": "q = (1/9, 0, 0)", "equivalent_wavevectors": 4, "frequency_cm-1": 36, "speed_km_per_s": 5.4, "lifetime_ps": 20, "percent_of_heat": 6.0}, {"branch": 2, "at": "q = (1/9, 0, 0)", "equivalent_wavevectors": 4, "frequency_cm-1": 15, "speed_km_per_s": 2.4, "lifetime_ps": 65, "percent_of_heat": 4.1}, {"branch": 3, "at": "q = (1/9, 0, 1/5)", "equivalent_wavevectors": 8, "frequency_cm-1": 47, "speed_km_per_s": 4.2, "lifetime_ps": 10, "percent_of_heat": 3.9}, {"branch": 1, "at": "q = (1/9, 0, 0)", "equivalent_wavevectors": 4, "frequency_cm-1": 14, "speed_km_per_s": 2.2, "lifetime_ps": 71, "percent_of_heat": 3.7}, {"branch": 2, "at": "q = (1/9, 0, 1/5)", "equivalent_wavevectors": 8, "frequency_cm-1": 29, "speed_km_per_s": 2.7, "lifetime_ps": 22, "percent_of_heat": 3.4}, {"branch": 3, "at": "q = (1/9, 1/9, 0)", "equivalent_wavevectors": 4, "frequency_cm-1": 44, "speed_km_per_s": 4.6, "lifetime_ps": 15, "percent_of_heat": 3.1}, {"branch": 1, "at": "q = (1/9, 0, 1/5)", "equivalent_wavevectors": 8, "frequency_cm-1": 24, "speed_km_per_s": 2.2, "lifetime_ps": 27, "percent_of_heat": 3.0}, {"branch": 3, "at": "q = (0, 0, 1/5)", "equivalent_wavevectors": 2, "frequency_cm-1": 37, "speed_km_per_s": 4.3, "lifetime_ps": 19, "percent_of_heat": 2.6}], "heat_capacity_weighted_anharmonic_linewidth_percent_of_frequency": 3.6, "cubic_forces_at_classical_thermal_displacements_percent_of_harmonic": 16, "four_phonon_percent_of_heat_carrying_phonons_scattering": 13, "tunnelling_percent_of_conductivity": 13}, "ground_state": {"method": "r²SCAN", "program": "dft", "energy_above_hull_meV_per_atom": 0, "magnetic_order": "none"}, "notes_on_the_results": {"notes": ["The conductivity would be 18% higher without four-phonon scattering, and unchanged in the relaxation-time approximation.", "Our own correction for the longest sound waves, which phono3py's mesh samples poorly, gives 14% of the conductivity.", "The grains' walls are taken to scatter every phonon. The conductivity in grains includes 0.34 W/(m K) of tunnelling, which was calculated again with the walls' scattering added to the modes' widths. The values by axis within one grain include tunnelling.", "Tunnelling isn't calculated again for the mean values without four-phonon scattering and with one isotope of each element, but is held at 0.34 W/(m K).", "By the fitted force constants, the lowest optical mode at Γ is 67 cm⁻¹, moving the atoms mostly along c, with 90% of its kinetic energy on K; and the lowest mode of the waves that double the cell, at M, is 38 cm⁻¹, moving the atoms mostly along c, with 62% of its kinetic energy on K, 17% on O (11% on O2) and 12% on Ta. Under 40 cm⁻¹ the fit can be off by tens of cm⁻¹, and can hide a weak instability. A mode can be low because its atoms are heavy, so these shares needn't show which atom is held most loosely.", "A separate calculation of its harmonic spectrum, by frozen waves, found no imaginary mode at its own wavevectors."]}, "run_times": {"this_property": ["Drawing of randomly displaced supercells: 2 s on 4 vCPUs (AMD EPYC).", "r²SCAN single point, 62 runs: from 7 s (54 atoms, 6 k-points) to 34 s (90 atoms, 9 k-points) on 16 vCPUs, summing to 16 min.", "r²SCAN single point, 8 runs: from 19 s (72 atoms, 2 k-points) to 29 s (54 atoms, 4 k-points) on 4 vCPUs (AMD EPYC), summing to 3.1 min.", "r²SCAN DFPT permittivity and Born charges with their ground state (18 atoms, 36 k-points, further k-points of its own for the field's response): 8 s on 16 vCPUs (AMD EPYC).", "phono3py and FourPhonon, phonon Boltzmann transport with three-phonon scattering and randomly sampled four-phonon processes, after a fit of force constants to given forces (18 atoms, 405 three-phonon q-points): 3.5 min on 16 vCPUs (AMD EPYC).", "Together these used 5.4 vCPU-hours."]}}